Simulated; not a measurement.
{"formula": "Ca3SnO", "space_group": "Pm-3m", "property": "core-level binding energy in X-ray photoemission", "of": {"line": "O 1s"}, "method": {"name": "HSE06 without the valence electrons' spin–orbit coupling, with a core electron taken out of one atom in a supercell of 40 atoms, and the valence electrons relaxed (ΔSCF)", "program": "dft", "known_error": "In our tests without moments, this calculation in HSE06 missed 25 measured lines of B to Ti by 0.45 eV on average, mostly on the low side."}, "notes": ["The hole leaves the supercell charged. The DFT code adds 0.11 eV for its periodic images, with the electrons' permittivity of 20.1 that it gives in r²SCAN.", "Counted from the valence band's top, an energy tells as much of that top as of the atom's charge, and a spectrum that is counted from the Fermi level would lie higher.", "The energies are the calculation's own, with no measured line to set their scale. In the supercell, the DFT code's search for a lower state of the electrons was off. Satellites, vibrations and surfaces are left out.", "The remaining notes are on the crystal's structure and ground state.", "With spin–orbit coupling a gap in r²SCAN is usually too narrow, so it needn't be nearer the real one than the gap without."], "caution": "The crystal's structure or ground state is in some doubt; see the notes after the results.", "values": {"binding_energy_from_the_valence_band_top_eV": 529.64, "counted_from": "the valence band's top"}, "structure": {"cell": {"a": 4.817}, "sites": [["Ca", "3c", 0, 0.5, 0.5], ["Sn", "1a", 0, 0, 0], ["O", "1b", 0.5, 0.5, 0.5]], "relaxed_in": "r²SCAN", "starting_structure": "a measured one from the Crystallography Open Database"}, "ground_state": {"method": "r²SCAN", "program": "dft", "energy_above_hull_meV_per_atom": 0, "magnetic_order": "none"}, "notes_on_the_results": {"notes": ["The same calculation in plain r²SCAN gives 530.52 eV. Part of that difference is the core's own, and alike in all of the element's crystals.", "The remaining notes are on the crystal's structure and ground state.", "In r²SCAN, a gap as narrow as this crystal's is often half the real one, or less."]}, "run_times": {"this_property": ["HSE06 single point (5 atoms, 6×6×6 k-mesh): 14 s on 16 vCPUs (AMD EPYC).", "r²SCAN DFPT permittivity and Born charges with their ground state (5 atoms, 250 k-points, 4,394-point k-mesh for the density and further k-points of its own for the field's response): 62 s on 4 vCPUs (AMD EPYC).", "pydefect, image-charge correction: 2 s on 4 vCPUs (AMD EPYC).", "HSE06 ΔSCF core-level binding energy from a ground state and a spin-polarised core-hole run (40 atoms, 3×3×3 k-mesh): 15 min on 16 vCPUs (AMD EPYC).", "r²SCAN single point (5 atoms, 6×6×6 k-mesh): 4 s on 4 vCPUs (AMD EPYC).", "r²SCAN ΔSCF core-level binding energy from a ground state and a spin-polarised core-hole run (40 atoms, 3×3×3 k-mesh): 30 s on 16 vCPUs (AMD EPYC).", "Together these used 4.3 vCPU-hours."]}}